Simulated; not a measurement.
{"title": "Selective deposition: a molecule's loss from a full layer of AcOH [acetic acid] on amorphous TiO₂ with 4.1 OH per nm², by H₂O [water]", "notation": "A star marks what is bound to the surface. Where an atom or a bond is called the face's, it may be the layer's.", "scope": "Only a few sorts of loss were searched, and “the by-product” is whatever leaves the layer. No other isomer of what leaves was searched.", "series": [{"series": "Selective deposition: a molecule's loss from a layer of AcOH [acetic acid] on each surface, by H₂O [water]", "what_changes": "the surface"}, {"series": "Selective deposition: a molecule's loss from a layer of each inhibitor on amorphous TiO₂ with 4.1 OH per nm², by H₂O [water]", "what_changes": "the inhibitor"}, {"series": "Selective deposition: a molecule's loss from a layer of AcOH [acetic acid] on amorphous TiO₂ with 4.1 OH per nm², by each co-reactant", "what_changes": "the co-reactant"}], "method": {"slab": "The slab is a free film of fixed area, which a learned potential quenched from the melt and r²SCAN+rVV10 relaxed. Its lower part is held, and its back is bare. r²SCAN+rVV10 chose the places of three split water molecules on top, and found none of the potential's annealed forms lower. It carries a layer of C₂H₃O₂ from AcOH, held by O–Ti bonds, in place of some of the face's OH (AcOH + OH* → C₂H₃O₂* + H₂O), with 6 in the cell, or 4.1 per nm². Learned potentials proposed that packing, and it's full by our own criterion. For each sort of loss up to three molecules were tried, from the half that the potential finds better held (or the nearest pairs, for a disulfide), and the easiest is given. A weaker one may go sooner, and the last ones later. For this record DFT relaxed all but the 47 held atoms of the slab's 147 (Ti₃₆C₁₂H₁₈O₈₁), in a periodic cell of 13.00 by 13.00 Å at 120° (1.46 nm²) that is 30 Å high.", "dft": "Plane-wave PAW DFT, with a cutoff of 540 eV (around which the plane waves fade out), the Γ point alone, Gaussian smearing of 0.01 eV and a dipole correction. Each gas is one molecule in a box, at the same cutoff. Structures were converged on r²SCAN+rVV10's own forces, to 0.03 eV/Å unless a doubt says otherwise, by our optimiser, in which a learned potential only chooses the next point. Each energy is then a single point with a search for lower electronic states, magnetic ones included. The values in HSE06-D3(BJ), optB88-vdW, rev-vdW-DF2 and ωB97M-V are such single points on r²SCAN+rVV10's structures, and not those methods' own minima or saddles.", "search_for_poses": "The bound state is the lowest unreacted one that the searches for reactions met, so only places near the reacting sites were tried.", "search_for_reactions": "The sorts of reaction were chosen by rule, from the molecule's groups and the face's sites. Each was searched with the potential PET-MAD (PET-MAD-S 1.6, learned from r²SCAN without spin), with D3(BJ) added, from many docked starts at a few sites of each kind, by climbing from half-made bonds and by driving them. DFT followed the likeliest paths of the likeliest sorts, going by their tops and by how firmly their products are held. A product is its own path's, and a lower one may lie at another site. A saddle has a negative curvature in DFT, and was followed down on both sides. No barrier was searched for between the gas, the bound state and a path's own start. A lower path, or another reaction altogether, may exist.", "warnings": "The optimiser's points go through the program's interface for dynamics, which can warn of a trajectory's energy whenever the search jumps to an unrelated structure. A real change of electronic state at a given structure shows against its single point, and is then listed as a doubt.", "states": "All of these are r²SCAN+rVV10's, unless a key names another method. An atom's number is its place in the cell, and a bonded neighbour is any atom within about 1.3 times the sum of the covalent radii, which at a saddle can be a mere contact. Energies count from the surface before the step, with any arriving gas far away. An imaginary wavenumber is from DFT's curvature along a direction that the optimiser's model gave, so its size is a lower limit. A slab's gap and edges are those of the whole thin slab at its k-points, surface states and underside included, so they aren't the material's own. Where a molecule has no bound empty level, its LUMO is a state of its box. The dipole is the whole cell's, and is positive where its positive end is on top. Lists of vibrations hold the other atoms still, and so can give a smaller imaginary one. Positions are those of the molecule and the atoms that hold it, with the vacuum along +z."}, "known_errors": ["This method's transition states missed our check against measurements: r²SCAN+rVV10 put 18 of 19, mostly of small molecules on silicon and metals, lower against the gas than experiments do, and was off by 0.38 eV on average (76% of their mean size, or 3.7 decades in a rate at 250 °C), and rev-vdW-DF2 by 0.30 eV (59%). A second check judged r²SCAN+rVV10's mean errors by pass marks that we fixed beforehand. Its measurements are mostly of small molecules, and its desorptions mostly of weakly bound ones, near 200 K. The 55 free-energy barriers to desorption from metals were 22% off, mostly too high, which passes, but is no better than guessing one value for all (rev-vdW-DF2 was 30% off, mostly too low, and misses). Without Au and Ag r²SCAN+rVV10's error is 32%, which would miss. The 31 on bare oxides and graphite were 18% off, which passes (rev-vdW-DF2 was 29% off, and misses). The 20 prefactors of desorption were 1.5 decades off, mostly too high, which only just passes, but is no better than guessing one value for all. The 16 free-energy barriers to a first reaction on metals were 26% off, mostly too low, which misses (rev-vdW-DF2 was 26% off, mostly too low, and misses). The 14 free-energy barriers to a layer's decomposition on metals were 51% off, mostly too high, which misses, and is no better than guessing one value for all (rev-vdW-DF2 was 50% off, and misses). The worst was four times too high, in a perfect layer that left its fragments no free site, and 3 more layers gave no value. The 10 chances that a precursor reacts at a collision were 4.2 decades off, too high in 8, which misses, and is no better than guessing one value for all (rev-vdW-DF2 was 4.0 decades off, too high in 8, and misses). About half of those references are our estimates from the dose that saturates a face, whereas the calculation is for its best site. The 12 chances that H₂ or CH₄ reacts at a collision with a metal were 1.6 decades off, too high in 12, which passes (rev-vdW-DF2 was 1.0 decades off, too high in 10, and passes). The 43 full layers' densities were 27% off, which misses. On metals the outcome was right for 42 of 43 molecules that react on heating, and 18 of 27 that leave whole, which misses. Another 5 of its slowest cases hadn't ended. No rate was checked for a precursor of Mo, Ru or Hf, on a native oxide, or for any precursor on a layer.", "Outside the rates, energies are electronic ones, extrapolated to no smearing, with no zero-point, thermal or entropy terms and no spin–orbit coupling. They hold for this slab and coverage, and the slab's size wasn't varied for this case.", "The layer is one small, perfect patch, and its neighbours' rearranging adds noise to every energy. A molecule beside a gap, a step or an earlier loss may go much sooner. One that has made further bonds to the face or to its neighbours, which this layer leaves out, may go much later.", "These are calculated steps on ideal slabs, and no forecast of whether or where a film grows, even where the methods agree. A rule that we built on such steps called 22 of 50 published cases of selective deposition rightly (44%), where always saying “no selectivity” gets 25."], "doubts": ["Some of these results are doubtful; see the notes after them."], "binding": {"value": {"quantity": "adsorption energy, which is negative where it binds. With its sign turned it's the barrier to desorption, if none lies in the way of adsorption", "eV": {"r²SCAN+rVV10": -0.72, "HSE06-D3(BJ)": -0.65, "optB88-vdW": -0.68, "rev-vdW-DF2": -0.67, "ωB97M-V": -0.55}, "agreement": "The slab's 5 methods with dispersion agree on the sign, and span 0.17 eV, or 24% of r²SCAN+rVV10's value."}, "held_by": "2 bonds between its O and the face's Ti and 3 hydrogen bonds between its H and the face's O", "shortest_distances_Å": {"its O to the face's Ti": 2.22, "its H to the face's O": 1.39}, "its_most_stretched_bond": "O–H, by 13%", "states": {"the surface alone": {"bonded_neighbours_Å": {"Ti49": "O84 1.76, O50 1.81, O42 2.00, O136 2.05, O130 2.05, O129 2.30, C128 2.54", "Ti72": "O44 1.82, O5 1.86, O14 1.93, O122 1.95, O129 2.19, O38 2.21"}, "bader_charges_e": {"Ti49": 2.3, "Ti72": 2.34}, "gap_eV": {"r²SCAN+rVV10": 2.88, "HSE06-D3(BJ)": 4.14}, "band_edges_from_the_vacuum_eV": {"r²SCAN+rVV10": {"highest_filled": -6.68, "lowest_empty": -3.8}, "HSE06-D3(BJ)": {"highest_filled": -7.51, "lowest_empty": -3.37}}, "dipole_e_Å": 1.1}, "the free molecule": {"bonded_neighbours_Å": {"O148": "H149 0.96, H150 0.96"}, "bader_charges_e": {"O148": -1.13}, "homo_lumo_gap_eV": {"r²SCAN+rVV10": 7.22, "HSE06-D3(BJ)": 7.97}}, "the bound molecule": {"bonded_neighbours_Å": {"Ti49": "O84 1.78, O50 1.80, O130 1.98, O136 2.05, O42 2.08, O148 2.22", "Ti72": "O44 1.82, O5 1.85, O122 1.92, O14 1.93, O38 2.24, O148 2.27", "O148": "H150 0.97, H149 1.08, Ti49 2.22, Ti72 2.27"}, "bader_charges_e": {"Ti49": 2.33, "Ti72": 2.33, "O148": -1.26, "sum over the atoms from the gas": 0.01}, "gap_eV": {"r²SCAN+rVV10": 2.65, "HSE06-D3(BJ)": 3.98}, "dipole_e_Å": 1.11}}, "vibrations": {"method": "r²SCAN+rVV10, harmonic, with imaginary wavenumbers written as negative", "moving_atoms": "H2O3", "zero_point_energy_less_the_reactants_eV": 0.1, "wavenumbers_per_cm": [3596, 1798, 1588, 1351, 1015, 961, 902, 758, 555, 449, 376, 324, 315, 296, 226]}, "positions_Å": "O5 12.06 -1.97 13.44; O14 9.54 -1.20 13.90; O38 10.79 -2.27 15.83; O42 8.23 2.72 14.37; O44 11.48 0.98 13.52; Ti49 8.99 2.31 16.26; O50 10.60 2.83 15.65; Ti72 11.29 -0.59 14.42; O84 8.13 3.81 16.70; O122 12.54 -0.14 15.80; O130 9.48 1.95 18.15; O136 7.28 1.17 16.40; O148 9.86 0.28 15.96; H149 10.38 0.17 16.91; H150 9.14 -0.37 15.94"}, "reactions": [{"sort": "the group's replacement by the co-reactant", "equation": "C₂H₃O₂* + H₂O → AcOH + OH*", "reacting_bonds": {"where_the_path's_search_began": "at a Ti atom bonded to six O, for the first molecule that was tried", "bonds_to_form": ["H149–O129", "O148–Ti72"], "bonds_to_break": ["O148–H149"], "bonds_free_to_break_or_stay": ["C128–Ti49", "O129–Ti49", "O129–Ti72", "O130–Ti49"]}, "outcome": "One saddle was found on the path.", "values": [{"quantity": "barrier, from the bound molecule to the highest saddle", "eV": {"r²SCAN+rVV10": 0.0, "HSE06-D3(BJ)": 0.02, "optB88-vdW": 0.01, "rev-vdW-DF2": 0.01, "ωB97M-V": 0.02}, "agreement": "The slab's 5 methods with dispersion span 0.02 eV."}, {"quantity": "energy of the highest saddle, from the reactants apart", "eV": {"r²SCAN+rVV10": -0.72, "HSE06-D3(BJ)": -0.64, "optB88-vdW": -0.68, "rev-vdW-DF2": -0.67, "ωB97M-V": -0.53}, "agreement": "The slab's 5 methods with dispersion agree on the sign, and span 0.19 eV, or 26% of r²SCAN+rVV10's value."}, {"quantity": "reaction energy with all the products on the surface, from the reactants apart", "eV": {"r²SCAN+rVV10": -0.78, "HSE06-D3(BJ)": -0.7, "optB88-vdW": -0.74, "rev-vdW-DF2": -0.71, "ωB97M-V": -0.66}, "agreement": "The slab's 5 methods with dispersion agree on the sign, and span 0.12 eV, or 15% of r²SCAN+rVV10's value."}, {"quantity": "reaction energy with the by-product in the gas, from the reactants apart", "eV": {"r²SCAN+rVV10": 0.57, "HSE06-D3(BJ)": 0.54, "optB88-vdW": 0.56, "rev-vdW-DF2": 0.46, "ωB97M-V": 0.66}, "agreement": "The slab's 5 methods with dispersion agree on the sign, and span 0.20 eV, or 35% of r²SCAN+rVV10's value."}, {"quantity": "desorption energy of the by-product, which includes the surface's relaxation afterwards, with no barrier searched for", "eV": {"r²SCAN+rVV10": 1.35, "HSE06-D3(BJ)": 1.24, "optB88-vdW": 1.3, "rev-vdW-DF2": 1.17, "ωB97M-V": 1.32}, "agreement": "The slab's 5 methods with dispersion agree on the sign, and span 0.18 eV, or 13% of r²SCAN+rVV10's value."}], "states": [{"state": "the path's start", "is": "a minimum", "energy_eV": -0.72, "lengths_Å": {"H149–O129": 1.39, "O148–Ti72": 2.27, "O148–H149": 1.08, "C128–Ti49": 3.02, "O129–Ti49": 3.4, "O129–Ti72": 3.85, "O130–Ti49": 1.98}, "bonded_neighbours_Å": {"Ti49": "O84 1.78, O50 1.80, O130 1.98, O136 2.05, O42 2.08, O148 2.22", "Ti72": "O44 1.82, O5 1.85, O122 1.92, O14 1.93, O38 2.24, O148 2.27", "C128": "O129 1.25, O130 1.29, C127 1.50", "O129": "C128 1.25", "O130": "C128 1.29, Ti49 1.98", "O148": "H150 0.97, H149 1.08, Ti49 2.22, Ti72 2.27", "H149": "O148 1.08"}, "bader_charges_e": {"Ti49": 2.33, "Ti72": 2.33, "C128": 1.69, "O129": -1.23, "O130": -1.25, "O148": -1.26, "H149": 0.65, "sum over the atoms from the gas": 0.01}, "gap_eV": {"r²SCAN+rVV10": 2.65, "HSE06-D3(BJ)": 3.98}, "dipole_e_Å": 1.11, "other_bonds_since_the_reactants": "Ti49–O148 formed"}, {"state": "the saddle", "is": "a saddle", "energy_eV": -0.72, "lengths_Å": {"H149–O129": 1.27, "O148–Ti72": 2.25, "O148–H149": 1.16, "C128–Ti49": 3.02, "O129–Ti49": 3.38, "O129–Ti72": 3.8, "O130–Ti49": 2.01}, "angles_deg": {"O148–H149–O129": 170, "Ti49–O129–H149": 45, "Ti72–O129–H149": 31, "H149–O148–Ti72": 105, "O129–Ti72–O148": 37}, "imaginary_wavenumber_per_cm": 162, "bonded_neighbours_Å": {"Ti49": "O84 1.79, O50 1.80, O130 2.01, O136 2.06, O42 2.06, O148 2.20", "Ti72": "O44 1.82, O5 1.86, O122 1.92, O14 1.93, O38 2.25, O148 2.25", "C128": "O129 1.26, O130 1.27, C127 1.49", "O129": "C128 1.26", "O130": "C128 1.27, Ti49 2.01", "O148": "H150 0.97, H149 1.16, Ti49 2.20, Ti72 2.25", "H149": "O148 1.16"}, "bader_charges_e": {"Ti49": 2.33, "Ti72": 2.33, "C128": 1.68, "O129": -1.22, "O130": -1.26, "O148": -1.26, "H149": 0.64}, "gap_eV": {"r²SCAN+rVV10": 2.68, "HSE06-D3(BJ)": 4.01}, "dipole_e_Å": 1.15}, {"state": "the path's end", "is": "a minimum", "energy_eV": -0.78, "lengths_Å": {"H149–O129": 1.03, "O148–Ti72": 2.18, "O148–H149": 1.55, "C128–Ti49": 3.08, "O129–Ti49": 3.43, "O129–Ti72": 3.8, "O130–Ti49": 2.11}, "bonded_neighbours_Å": {"Ti49": "O50 1.79, O84 1.82, O42 1.99, O136 2.08, O148 2.08, O130 2.11", "Ti72": "O44 1.81, O5 1.89, O122 1.93, O14 1.93, O148 2.18, O38 2.27", "C128": "O130 1.24, O129 1.29, C127 1.49", "O129": "H149 1.03, C128 1.29", "O130": "C128 1.24, Ti49 2.11", "O148": "H150 0.97, Ti49 2.08, Ti72 2.18", "H149": "O129 1.03"}, "bader_charges_e": {"Ti49": 2.34, "Ti72": 2.34, "C128": 1.67, "O129": -1.21, "O130": -1.26, "O148": -1.25, "H149": 0.65}, "gap_eV": {"r²SCAN+rVV10": 2.76, "HSE06-D3(BJ)": 4.1}, "dipole_e_Å": 1.3, "other_bonds_since_the_reactants": "Ti49–O148 formed"}, {"state": "the surface after the step", "is": "a minimum", "lengths_Å": {"O148–Ti72": 2.15}, "bonded_neighbours_Å": {"Ti49": "O50 1.80, O84 1.82, O42 1.86, O148 1.97, O136 2.09", "Ti72": "O44 1.81, O5 1.91, O122 1.93, O14 1.94, O148 2.15, O38 2.26", "O148": "H150 0.97, Ti49 1.97, Ti72 2.15"}, "bader_charges_e": {"Ti49": 2.29, "Ti72": 2.35, "O148": -1.23}, "gap_eV": {"r²SCAN+rVV10": 2.79, "HSE06-D3(BJ)": 4.13}, "band_edges_from_the_vacuum_eV": {"r²SCAN+rVV10": {"highest_filled": -6.74, "lowest_empty": -3.95}, "HSE06-D3(BJ)": {"highest_filled": -7.65, "lowest_empty": -3.52}}, "dipole_e_Å": 0.98, "other_bonds_since_the_reactants": "Ti49–O148 formed"}, {"state": "the leaving gas", "is": "a molecule of C₂H₄O₂", "lengths_Å": {"H149–O129": 0.97}, "bonded_neighbours_Å": {"C128": "O130 1.20, O129 1.36, C127 1.50", "O129": "H149 0.97, C128 1.36", "O130": "C128 1.20", "H149": "O129 0.97"}, "bader_charges_e": {"C128": 1.64, "O129": -1.15, "O130": -1.23, "H149": 0.59}, "homo_lumo_gap_eV": {"r²SCAN+rVV10": 6.05, "HSE06-D3(BJ)": 7.22}}], "vibrations_at_its_top": {"method": "r²SCAN+rVV10, harmonic, with imaginary wavenumbers written as negative", "moving_atoms": "C2H5O4Ti", "zero_point_energy_less_the_reactants_eV": 0.02, "wavenumbers_per_cm": [3622, 3160, 3117, 3042, 1676, 1581, 1518, 1470, 1453, 1427, 1366, 1060, 1042, 968, 956, 918, 844, 762, 703, 608, 535, 459, 450, 421, 394, 366, 325, 306, 223, 197, 137, 124, 80, 65, 35, -119]}, "positions_Å": {"the saddle": "O5 12.05 -1.96 13.45; O14 9.53 -1.20 13.90; O38 10.78 -2.27 15.84; O42 8.23 2.72 14.36; O44 11.48 0.98 13.52; Ti49 9.00 2.29 16.23; O50 10.61 2.83 15.65; Ti72 11.28 -0.58 14.43; O84 8.13 3.79 16.70; O122 12.55 -0.14 15.80; C127 10.80 1.60 20.09; C128 10.39 1.24 18.70; O129 10.94 0.27 18.12; O130 9.48 1.95 18.15; H131 9.93 1.85 20.68; H132 11.42 2.50 20.03; H133 11.37 0.79 20.54; O136 7.28 1.16 16.39; O148 9.86 0.30 15.95; H149 10.41 0.19 16.96; H150 9.13 -0.35 15.93", "the surface after the step": "O5 12.03 -1.94 13.52; O14 9.51 -1.24 13.91; O38 10.75 -2.28 15.89; O42 8.25 2.74 14.23; O44 11.48 0.97 13.55; Ti49 8.99 2.17 15.84; O50 10.65 2.82 15.62; Ti72 11.21 -0.54 14.53; O84 8.18 3.58 16.64; O122 12.50 -0.10 15.89; O136 7.27 1.06 16.29; O148 9.78 0.36 15.86; H150 9.07 -0.30 15.92"}}], "rates": {"about": "Rates are by transition-state theory, from each named method's energies on r²SCAN+rVV10's structures, with a value for each temperature. The spread is the range of the methods' logarithms. rev-vdW-DF2 and optB88-vdW are close kin, so their agreement shows little. Gases are ideal, with their translation, rigid rotation, symmetry number and spin. Calculated vibrations are r²SCAN+rVV10's harmonic ones, of the whole molecule and of the surface's light atoms that it engages. A small imaginary one counts as real, and any under 50 cm⁻¹ is raised to that. Every site is taken to cover 0.2 nm², to match the calculated one, to ignore its neighbours and to trap each molecule that strikes it while it's empty. Desorption follows from that by detailed balance. “At once” marks a constant over kT/h, about 10¹³ s⁻¹, where this theory fails and no spread is given. A reaction's rate is how fast an unreacted site is converted for good, if that were its only reaction. A layer's group that leaves as a molecule counts as lost only once it's in the gas. The rate includes the wait for a molecule, so it can't exceed the collisions, and methods that all reach that limit may still differ on the barrier. Tunnelling, other conformers and a weakly bound molecule's free gliding are left out, so the spread isn't the whole error. These are single steps on an ideal face, and not rates of growth.", "celsius": [150, 250, 350, 450], "gas_pressure_Pa": 10, "log10_collisions_with_a_site_per_second": [4.8, 4.7, 4.7, 4.7], "the_whole_molecule": {"vibrations": "calculated", "entropy_of_adsorption_J_per_mol_K_at_250_C_and_1_bar": -169, "desorption": {"log10_prefactor_per_second_at_250_C": 17.4, "arrhenius_activation_energy_eV_at_250_C": {"r²SCAN+rVV10": 0.67, "rev-vdW-DF2": 0.62, "optB88-vdW": 0.63, "HSE06-D3(BJ)": 0.6, "ωB97M-V": 0.49}, "log10_rate_constant_per_second": {"r²SCAN+rVV10": [9.4, 10.9, 11.9, 12.7], "rev-vdW-DF2": [10.0, 11.4, 12.4, 13.0], "optB88-vdW": [9.9, 11.3, 12.3, 12.9], "HSE06-D3(BJ)": [10.2, 11.6, 12.5, 13.2], "ωB97M-V": [11.5, 12.6, "at once", "at once"], "spread": [2.1, 1.7, null, null]}}, "log10_share_of_sites_taken_if_it_did_not_react": {"r²SCAN+rVV10": [-4.6, -6.2, -7.2, -8.0], "rev-vdW-DF2": [-5.2, -6.7, -7.7, -8.4], "optB88-vdW": [-5.1, -6.6, -7.6, -8.3], "HSE06-D3(BJ)": [-5.4, -6.9, -7.8, -8.5], "ωB97M-V": [-6.7, -7.9, -8.7, -9.2], "spread": [2.1, 1.7, 1.5, 1.2]}}, "reactions": [{"equation": "C₂H₃O₂* + H₂O → AcOH + OH*", "vibrations": "calculated", "over_its_transition_state_from_the_bound_molecule": {"log10_rate_constant_per_second": {"r²SCAN+rVV10": ["at once", "at once", "at once", "at once"], "rev-vdW-DF2": ["at once", "at once", "at once", "at once"], "optB88-vdW": ["at once", "at once", "at once", "at once"], "HSE06-D3(BJ)": ["at once", "at once", "at once", "at once"], "ωB97M-V": ["at once", "at once", "at once", "at once"]}}, "log10_reverse_rate_constant_per_second": {"r²SCAN+rVV10": [12.8, 12.7, 12.7, 12.7], "rev-vdW-DF2": [12.9, 12.8, 12.8, 12.8], "optB88-vdW": [12.7, 12.7, 12.7, 12.7], "HSE06-D3(BJ)": [12.7, 12.6, 12.6, 12.6], "ωB97M-V": [11.9, 12.1, 12.1, 12.2], "spread": [1.0, 0.7, 0.7, 0.6]}, "desorption_of_its_by_product": {"log10_prefactor_per_second_at_250_C": 17.5, "arrhenius_activation_energy_eV_at_250_C": {"r²SCAN+rVV10": 1.27, "rev-vdW-DF2": 1.09, "optB88-vdW": 1.22, "HSE06-D3(BJ)": 1.16, "ωB97M-V": 1.24}, "log10_rate_constant_per_second": {"r²SCAN+rVV10": [2.4, 5.3, 7.2, 8.6], "rev-vdW-DF2": [4.5, 7.0, 8.7, 9.9], "optB88-vdW": [3.0, 5.8, 7.6, 9.0], "HSE06-D3(BJ)": [3.6, 6.3, 8.1, 9.4], "ωB97M-V": [2.8, 5.6, 7.5, 8.8], "spread": [2.1, 1.7, 1.5, 1.3]}}, "log10_chance_that_a_colliding_molecule_reacts_before_it_leaves": {"r²SCAN+rVV10": [-5.1, -3.8, -2.9, -2.3], "rev-vdW-DF2": [-3.7, -2.7, -2.0, -1.5], "optB88-vdW": [-5.0, -3.7, -2.8, -2.2], "HSE06-D3(BJ)": [-4.7, -3.5, -2.6, -2.0], "ωB97M-V": [-6.1, -4.6, -3.6, -2.9], "spread": [2.4, 1.9, 1.6, 1.4]}, "log10_rate_per_site_per_second": {"r²SCAN+rVV10": [-0.3, 0.9, 1.8, 2.4], "rev-vdW-DF2": [1.0, 2.0, 2.7, 3.2], "optB88-vdW": [-0.2, 1.0, 1.9, 2.5], "HSE06-D3(BJ)": [0.0, 1.2, 2.0, 2.6], "ωB97M-V": [-1.4, 0.1, 1.1, 1.8], "spread": [2.4, 1.9, 1.6, 1.4]}}]}, "notes_on_the_results": {"doubts": ["This is one patch of 1.5 nm² of one glass, whose sites differ from each other and from other patches'. It has a hollow about 5 Å deep. In r²SCAN+rVV10 its three water molecules gain 1.35, 1.05 and 0.44 eV in turn, so the last is too weakly bound to stay even in moist air, and the second would probably desorb in a hot, dry reactor.", "The layer is crowded, in that its weakest molecule gains 0.6 eV less than a lone one in r²SCAN+rVV10. Any one molecule's loss can relieve that, so a fast loss may only thin the layer.", "The face has rearranged under the bound molecule, in that 2 of its Ti–O bonds parted. The binding includes that, and no barrier to it was searched for."]}, "run_times": ["r²SCAN+rVV10 relaxation, with the learned potential PET-MAD choosing the steps, 5 runs (142 to 150 atoms): 87 to 154 s each on 16 vCPUs (AMD EPYC).", "r²SCAN+rVV10 single point, with a search for lower electronic states, 8 runs (142 to 150 atoms): 120 to 417 s each on 16 vCPUs (AMD EPYC, Intel Xeon).", "r²SCAN+rVV10 relaxation of a molecule in the DFT code, with the learned potential PET-MAD choosing the steps, 2 runs (3 to 8 atoms): 14 to 25 s each on 8 vCPUs (AMD EPYC).", "r²SCAN+rVV10 single point of a molecule in the DFT code, with a search for lower electronic states, 2 runs (3 to 8 atoms): 15 to 21 s each on 8 vCPUs (AMD EPYC).", "search for the step's paths with the learned potential PET-MAD and D3(BJ) (150 atoms): 8,394 s on 32 vCPUs (AMD EPYC).", "r²SCAN+rVV10 search for saddles and their ends in the DFT code, with the learned potential PET-MAD choosing the steps (150 atoms): 1,423 s on 16 vCPUs (AMD EPYC).", "anneals by molecular dynamics, and relaxations with a learned potential, and not DFT (142 atoms): 48 s on one shared H100.", "rev-vdW-DF2 single point of a molecule in the DFT code, with a search for lower electronic states, 2 runs (3 to 8 atoms): 9 to 24 s each on 8 vCPUs (AMD EPYC, Intel Xeon).", "optB88-vdW single point of a molecule in the DFT code, with a search for lower electronic states, 2 runs (3 to 8 atoms): 16 to 53 s each on 8 vCPUs (AMD EPYC, Intel Xeon).", "HSE06-D3(BJ) single point of a molecule in the DFT code, with a search for lower electronic states, 2 runs (3 to 8 atoms): 10 to 28 s each on 8 vCPUs (AMD EPYC, Intel Xeon).", "ωB97M-V single point of a molecule in the DFT code, with a search for lower electronic states, 2 runs (3 to 8 atoms): 44 to 212 s each on 8 vCPUs (AMD EPYC, Intel Xeon).", "rev-vdW-DF2 single point, with a search for lower electronic states (147 atoms): 73 s on 16 vCPUs (AMD EPYC).", "optB88-vdW single point, with a search for lower electronic states (147 atoms): 92 s on 16 vCPUs (AMD EPYC).", "HSE06-D3(BJ) single point, with a search for lower electronic states (147 atoms): 20 s on one H200.", "ωB97M-V single point, with a search for lower electronic states (147 atoms): 44 s on one H200.", "rev-vdW-DF2 single points on 4 structures in the DFT code, with a search for lower electronic states (150 atoms): 278 s on 16 vCPUs (AMD EPYC).", "optB88-vdW single points on 4 structures in the DFT code, with a search for lower electronic states (150 atoms): 253 s on 16 vCPUs (AMD EPYC).", "HSE06-D3(BJ) single points on 4 structures in the DFT code, with a search for lower electronic states (150 atoms): 69 s on one H200.", "ωB97M-V single points on 4 structures in the DFT code, with a search for lower electronic states (150 atoms): 164 s on one H200.", "r²SCAN+rVV10 force constants by finite differences in the DFT code, 7 runs (142 to 150 atoms): 218 to 1,227 s each on 16 vCPUs (AMD EPYC).", "r²SCAN+rVV10 force constants by finite differences in the DFT code, 2 runs (3 to 8 atoms): 57 to 211 s each on 8 vCPUs (AMD EPYC, Intel Xeon)."]}